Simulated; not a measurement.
{"formula": "MoMnCo2", "space_group": "Fm-3m", "property": "optical response and colour of a metal", "method": {"name": "r²SCAN", "program": "dft", "known_error": "In our tests on 21 metals, its reflectance near 633 nm missed the measured one by 4 percentage points in the median, but by 19 to 28 in copper, TiN and AuAl₂, and in an earlier test by 38 in VN."}, "notes": ["The spectrum is that of independent particles, without local fields or spin–orbit coupling. The free electrons' damping isn't calculated, but taken as 0.1 eV. The transitions between bands are smeared by 0.1 eV, and their lifetimes, which would smooth peaks and dips, are left out.", "A reflectance is a flat surface's at normal incidence, and the colour is that of its mirror reflection in daylight. They and ε are means over polarisations. The film is free-standing and has that mean ε, and the sunlight is AM1.5G. The sphere is far smaller than the wavelength, and a value for a range is a mean over photon energy. The dip is the lowest clear local minimum from 390 to 750 nm, and its place is only rough.", "These are the figures of the magnetic order that is given, and can change much with that order. The plasma energy and colour can be far off if the moments are false.", "The lowest plasmon is taken as the first energy at which ε₁ rises through zero with an ε₂ under 2, or under 5 if that zero is sharp. The strongest peak of energy loss can lie far higher. Over 8 eV ε₁ often grazes zero, so the plasmon can be many eV wide, and another zero could have counted. Its energy hasn't been tested against measurement.", "The remaining notes are on the crystal's structure and ground state.", "r²SCAN puts the magnetic metals Cr, Fe and Co too low in energy beside many of their compounds, so one that has been made can seem unstable, most of all where that element is among its competing phases.", "r²SCAN can give a metal moments that are too large, or that the real one lacks, and can choose the wrong order."], "caution": "The crystal's structure or ground state is in some doubt; see the notes after the results.", "structure": {"cell": {"a": 5.874}, "sites": [["Mo", "4a", 0, 0, 0], ["Mn", "4b", 0.5, 0.5, 0.5], ["Co", "8c", 0.25, 0.25, 0.25]], "relaxed_in": "r²SCAN", "starting_structure": "a calculated one from the Alexandria database"}, "values": {"unscreened_plasma_energy_of_free_electrons_eV": 3.35, "lowest_plasmon_eV": 15.52, "interband_onset_eV": null, "reflectance_percent": {"450 nm": 66, "550 nm": 59, "633 nm": 62, "650 nm": 61}, "permittivity_at_633_nm": {"ε1": 18, "ε2": 45}, "dip_in_reflectance": {"wavelength_nm": 540, "reflectance_percent": 59}, "interband_ε2": {"0.5 eV": 26, "0.75 eV": 25, "1 eV": 28, "1.25 eV": 29, "1.5 eV": 35, "2 eV": 46, "3 eV": 26, "5 eV": 8.2}, "colour_CIELAB": {"L*": 82, "a*": 4, "b*": -4, "C*": 6}, "sunlight_absorbed_by_an_opaque_piece_percent": 41, "daylight_through_a_10_nm_film_percent": 10, "absorption_of_a_small_sphere_in_water_um2_per_um3": {"400 to 700 nm": 6.8, "700 to 1350 nm": 2.5}, "mean_interband_ε2_from_800_to_2500_nm": 28}, "ground_state": {"method": "r²SCAN", "program": "dft", "energy_above_hull_meV_per_atom": 47, "magnetic_order": "ferromagnetic"}, "notes_on_the_results": {"notes": ["The mean ε₁ first rises through zero at 0.49 eV, but with an ε₂ of 35 that is too damped to count as a plasmon. The lowest zero that is sharp, or has little loss, is the plasmon at 15.52 eV.", "Up to 8 eV, the mean ε₂ of the transitions between bands has local peaks of 46 at 2.0 eV and 40 at 2.6 eV. It is already over 1 at 0.3 eV, the lowest energy that is looked at, so no onset is given. A clear window, in which it stays under 1 just above the plasmon, is looked for only where the plasmon lies under 5 eV.", "The absorption of a small sphere of it in water has no strong, clear peak between 0.5 and 5 eV, but rises to 57 μm² per μm³ by 5 eV. The sphere's plasmon needs ε₁ near −3.5 and a small ε₂.", "The remaining notes are on the crystal's structure and ground state.", "The crystal's relaxation moved far from the starting structure.", "The crystal's relaxation began in space group I4/mmm with 4 atoms in the primitive cell, and ended within 0.03 Å of the higher symmetry of space group Fm-3m."]}, "run_times": {"this_property": ["r²SCAN single point with independent-particle optics (4 atoms, 16×16×16 k-mesh, 73 bands, k·p interpolation between the k-points, spin-polarised): 1.8 min on 4 vCPUs (Intel Xeon)."]}}